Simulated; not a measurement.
{"formula": "BiIn2AlS6", "space_group": "C2/c", "property": "band gap under pressure", "method": {"name": "r²SCAN+rVV10, from cells of slightly less and more volume with the shape and atoms relaxed, at 0 K", "program": "dft", "known_error": "In our tests of r²SCAN on nine mostly stiff crystals without moments, the gap's dE/d ln V was on average 1.0 eV from the measured one and its dE/dP 7 meV per GPa, though a soft crystal's error per GPa can be many times that."}, "notes": ["The slopes leave out spin–orbit coupling, which can change them.", "The remaining notes are on the crystal's structure and ground state.", "Without spin–orbit coupling, the gap in r²SCAN+rVV10 of a compound of Pb, Bi or Po can be far wider than the real one, as it is in PbTe and Bi₂Te₃.", "With spin–orbit coupling a gap in r²SCAN+rVV10 is usually too narrow, so it needn't be nearer the real one than the gap without."], "caution": "Some of these results are doubtful; see the notes after them.", "structure": {"cell": {"a": 11.967, "b": 13.047, "c": 6.923, "beta": 112.37}, "sites": [["Bi", "4e", 0, 0.0997, 0.25], ["In", "8f", 0.1203, 0.4139, 0.1543], ["Al", "4e", 0, 0.8246, 0.25], ["S", "8f", 0.1269, 0.2312, 0.0651], ["S", "8f", 0.1204, 0.4116, 0.5161], ["S", "8f", 0.1297, 0.0676, 0.6777]], "relaxed_in": "r²SCAN+rVV10", "starting_structure": "a calculated one from the Alexandria database"}, "values": {"gap_slope_with_pressure_meV_per_GPa": -33.9, "gap_slope_with_log_volume_eV": 1.22, "least_direct_gap_slope_with_log_volume_eV": null, "hydrostatic_bulk_modulus_GPa": 36.0}, "ground_state": {"method": "r²SCAN+rVV10", "program": "dft", "energy_above_hull_meV_per_atom": 86, "band_gap_eV": 1.65, "band_gap_with_spin_orbit_eV": 1.41, "magnetic_order": "none"}, "notes_on_the_results": {"notes": ["With 2% less and more volume (steps of 0.02 in ln V), and the shape and atoms relaxed, the pressure changes by +0.77 and −0.67 GPa, which is a bulk modulus of 36.0 GPa. Each 1% of volume changes a by 0.33%, b by 0.42% and c by 0.26%, and the angles too.", "The r²SCAN+rVV10 gap changes by −24 meV when squeezed and by +25 meV when stretched, so dE/d ln V is 1.22 eV and dE/dP is −33.9 meV per GPa.", "The least direct gap changes by −15 meV when squeezed and by +1 meV when stretched. Those make no single slope. The squeezed side alone gives a dE/d ln V of 0.76 eV and the stretched side 0.07, and neither counts as a result."]}, "run_times": {"this_property": ["r²SCAN+rVV10 relaxation in a fixed cell, 9 runs (20 atoms, 90 k-points): from 31 s (5 steps) to 48 s (7 steps) on 16 vCPUs (AMD EPYC), summing to 5.5 min.", "r²SCAN+rVV10 single point with band energies, 3 runs (20 atoms, 24 k-points, bands at 51 k-points): 10 to 14 s each on 16 vCPUs (AMD EPYC), summing to 37 s.", "Together these used 98 vCPU-minutes."]}}